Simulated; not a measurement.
{"formula": "V6FeGe", "space_group": "Pm-3", "property": "magnetic ground state among collinear orders", "method": {"name": "r²SCAN", "program": "dft", "known_error": "On metals of V to Ni other than oxides and halides in our tests, it told rightly whether a magnet has a net moment or is an antiferromagnet in 82 of 96, made strong magnets' net moments 14% too large on average, and gave moments to 13 of 22 that have no magnetic order. Its competing phases and elements may have used any of our builds. Put on one zero, their energies agreed within 0.13 meV per atom in nine of ten, but about one magnetic run in fifty ended in another state."}, "notes": ["The moments are spins alone, and a site's is that within a sphere whose radius is about 0.4 of its atom's shortest bond.", "r²SCAN puts the magnetic metals Cr, Fe and Co too low in energy beside many of their compounds, so one that has been made can seem unstable, most of all where that element is among its competing phases.", "Plain r²SCAN's moments in the antiferromagnetic metals that we tested were about right where the measured ones are large, but 1 to 2 μB too high where those are about 2 μB or less. Plain r²SCAN also gives moments, small or large, to many metals that have no magnetic order."], "caution": "Some of these results are doubtful; see the notes after them.", "structure": {"cell": {"a": 4.692}, "sites": [["V", "6f", 0.2427, 0, 0.5], ["Fe", "1a", 0, 0, 0], ["Ge", "1b", 0.5, 0.5, 0.5]], "relaxed_in": "r²SCAN", "starting_structure": "a calculated one from the Alexandria database"}, "values": {"magnetic_order": "antiferromagnetic", "kind_of_order_is_decided_in_this_method": true, "net_moment_μB_per_formula_unit": 0.0, "site_moments_μB": {"Fe": [1.79, -1.79]}, "list_of_orders": [{"order": "the ground state's order (spins opposed in all of the Fe–Fe pairs at 4.69 Å)", "energy_meV_per_magnetic_atom": -10.0}, {"order": "spins opposed in 1/3 of the Fe–Fe pairs at 4.69 Å", "energy_meV_per_magnetic_atom": -3.5}, {"order": "parallel spins on Fe", "energy_meV_per_magnetic_atom": 0}, {"order": "no moments", "energy_meV_per_magnetic_atom": 66}]}, "ground_state": {"method": "r²SCAN", "program": "dft", "energy_above_hull_meV_per_atom": 23}, "notes_on_the_results": {"notes": ["By their coarse meshes of k-points, the list's energies can be several meV off.", "Spins are opposed in all of the Fe–Fe pairs at 4.69 Å and in none at 6.64 Å. The spins form alternating (111) layers, 2.7 Å apart.", "This is the lowest state found from 19 collinear starts. The list's distances and energies, per Fe, are from rougher runs with fewer k-points, on the structure relaxed from parallel spins. With the full k-points, and relaxed only where that promised a gain, this state lies 11.8 meV per Fe below the state whose large Fe spins are parallel. Relaxing this order promised next to no gain, so its structure is the one to which the parallel start relaxed."]}}